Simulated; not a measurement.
{"what": "The least recoil energy that knocks Cl off a surface, as in sputtering and in the ion step of plasma atomic layer etching", "surface": "bare W(110), then modified (added Cl: 3 in the cell, or 3.5 per nm²)", "kick": "It's given to the Cl atom, along the outward normal.", "series": "Other records change the material, its ending, the modifier, its coverage, the kicked atoms or the angle.", "method": "Born–Oppenheimer molecular dynamics in plane-wave PAW DFT, with r²SCAN in VASP, a cutoff of 400 eV and no dipole correction. It has a shifted 2×2 mesh, Gaussian smearing of 0.2 eV, whose free energy it follows, and the PAW files Cl and W.", "search": "The kicked atoms are given one common velocity, and the rest start still, at 0 K. Velocity Verlet moves them on VASP's forces, with no thermostat and a time step that keeps each move under about 0.1 Å. As bonds stretch, the electrons are solved again from spin-polarised starts, and a lower state is taken. A trial near the threshold then goes back to about where that state became the lower. The energy that it still gains is added to the outward motion of the kicked atoms and their ligands. A trial ends once the leading atom has turned back, or has come clear, with whatever it carries, by 2.5 Å more than the covalent radii's sum and at least 4 Å, or by 0.8 Å less once it's over the whole slab and pulled by under 0.2 eV/Å. One that does neither in 1.6 ps or 700 steps, or that nears the slab's next image, counts as not leaving. One that is clear counts as leaving if it has energy to spare. That is its kinetic energy along the normal, less the binding that remains and the numerical drift of the total energy, of which a hot molecule, or one with atoms that weren't kicked, is charged only its rise's share. The binding comes from the slab and the fragment calculated apart, each neutral and as it stands. Kicks are tried until one that takes it off and one that doesn't lie within 6%. That assumes that a stronger kick never does less, which can fail where the atom runs into others or can take them with it. Where that seemed likely, a weaker kick was tried too.", "limits": "This is one site and one direction, and counts only the first flight. What leaves is taken to be neutral, and the electrons stay in their lowest state that was found. Their total spin is free to change, which a real flight may be too quick for, and would then cost more. There are no vibrations, which would spread the threshold, and no spin–orbit coupling, which would lower it for a heavy open-shell atom. It isn't the ion energy at which sputtering begins, since an ion passes on only part of its energy, and that has to be turned outwards.", "check_against_measurements": "Three thresholds in r²SCAN were checked against electron-beam damage. A threshold's largest part is the energy to free an atom, which was checked by 24 elements' cohesive energies, without zero-point or spin–orbit terms. In r²SCAN those are a mean of 0.36 eV (6%) off, and the differences between elements 0.51 eV (25%), of which 94% have the right sign. The three thresholds meet the marks that were set beforehand, but those differences miss theirs, of 20%, so a comparison between elemental solids is rough. Its bonds to other elements weren't checked.", "slab": "W₆₀Cl₃, over 85 Å². The slab was cut from the bulk crystal, with 5 atomic layers. The lowest 2 are held at the bulk's places. The modified layer is the lowest, in r²SCAN+rVV10 in our DFT code, of those that learned potentials proposed after 7,889 trial structures. A plasma leaves a layer that is less ordered, and often thicker. Its lattice is r²SCAN+rVV10's, from our DFT code. Its free atoms were relaxed in r²SCAN in VASP, to a largest force of 0.04 eV/Å.", "threshold_in_r²SCAN": {"eV": 4.36, "between_eV": [4.245, 4.479], "found": "where the spare energy vanishes, by interpolation", "the_Cl_leaves_just_above_it_as": "Cl", "ratio_to_the_frozen_removal_energy": 1.02}, "the_kicked_atoms": {"about": "In r²SCAN, before the kick. Bonds are judged by distance, up to 1.25 times the covalent radii's sum, but none is counted between a compound's cations, and only one for an H on a non-metal. Bader's charges scatter by about 0.1 e between like atoms.", "kicked_mass_Da": 35.5, "depth_of_the_Cl_under_the_highest_atom_Å": 0.0, "bonds_to_the_rest_Å": {"Cl–W": [2.48, 2.58, 2.62]}, "Bader_charges_e": {"the_kicked_Cl": -0.6, "mean_of_the_atoms_that_hold_it": {"W": 0.13}}}, "frozen_removal_energy": {"about": "The energy to take the kicked atoms far away with every atom frozen, theirs and the slab's, as single points on the r²SCAN structure. The slab and the free atoms are each neutral, and each the lowest that a few starting spins led to. The other methods start from r²SCAN's electronic states, and only rVV10 has long-range dispersion. Nothing relaxes, so it's more than a desorption energy.", "eV": {"r²SCAN": 4.28, "r²SCAN+rVV10": 4.47, "PBEsol": 4.64, "RPBE": 3.77}, "the_methods": "agree that it costs energy", "spread_eV": 0.87, "spread_%_of_r²SCAN's": 20.4, "moments_in_r²SCAN_μB": {"free Cl": 1, "the slab that is left": 0.05}}, "trials_in_r²SCAN": [{"kick_eV": 4.245, "outcome": "Cl comes clear, but would fall back", "after_fs": 116, "steps_calculated": 41, "highest_rise_Å": 3.14, "kinetic_energy_along_the_normal_eV": 0.44, "binding_that_remains_eV": 0.6, "spare_eV": -0.11, "gained_by_changes_of_spin_state_eV": 0.03, "drift_of_the_total_energy_%_of_the_kick": -1.0}, {"kick_eV": 4.479, "outcome": "Cl leaves", "after_fs": 105, "steps_calculated": 38, "highest_rise_Å": 3.16, "kinetic_energy_along_the_normal_eV": 0.68, "binding_that_remains_eV": 0.59, "spare_eV": 0.13, "gained_by_changes_of_spin_state_eV": 0.03, "drift_of_the_total_energy_%_of_the_kick": -0.9}, {"kick_eV": 6.295, "outcome": "Cl leaves", "after_fs": 69, "steps_calculated": 35, "highest_rise_Å": 3.11, "kinetic_energy_along_the_normal_eV": 2.56, "binding_that_remains_eV": 0.61, "spare_eV": 1.97, "gained_by_changes_of_spin_state_eV": 0.01, "drift_of_the_total_energy_%_of_the_kick": -0.3}], "the_slowest_flight_that_left": {"about": "In r²SCAN, after the kick of 4.479 eV. The rise, the kinetic energy and the pull are along the normal, for the centre of mass of the kicked atoms with any ligands that hung on them, less any that have broken away. Their moment is that within the PAW spheres, which hold only part of it.", "columns": ["fs", "rise_Å", "kinetic_energy_eV", "the_cell's_potential_energy_eV", "pull_back_eV_per_Å", "moment_μB"], "rows": [[10.5, 0.5, 3.84, 0.62, 1.94, 0.0], [23.09, 1.04, 2.79, 1.65, 1.91, 0.0], [38.09, 1.57, 1.9, 2.51, 1.44, 0.0], [53.08, 2.01, 1.34, 3.04, 1.04, 0.0], [74.73, 2.54, 0.92, 3.46, 0.59, 0.0], [100.21, 3.07, 0.71, 3.67, 0.39, 0.34]], "hardest_pull_eV_per_Å": 2.04, "at_a_rise_of_Å": 0.68, "as_Cl_comes_clear": {"angle_from_the_normal_deg": 6, "kinetic_energy_of_its_sideways_motion_eV": 0.01, "kinetic_energy_of_the_slab_eV": 0.06, "largest_move_of_an_atom_of_the_slab_Å": 0.12}}, "least_energy_of_a_particle_that_could_give_the_kick": {"about": "By the kinematics of one elastic head-on collision, from the r²SCAN threshold. They hold only for one direct hit from behind the atom, as by an electron that has crossed a thin foil, and aren't thresholds for a plasma's ions.", "an_ion_eV": {"He": 11.9, "Ne": 4.71, "Ar": 4.37, "Kr": 5.21, "Xe": 6.51}, "an_electron_keV": 66.1}, "tests_of_the_method": {"The frozen removal energy in r²SCAN on a shifted 4×4 mesh": {"eV": 4.25, "difference_eV": -0.03, "difference_%": -0.7}}, "structure": {"about": "In Å, with atoms counted from 0.", "cell": [[10.485, 0.0, 0.0], [-3.813, 8.088, 0.0], [0.0, 0.0, 24.8]], "symbols": ["W", "W", "W", "W", "W", "W", "W", "W", "W", "W", "W", "W", "W", "W", "W", "W", "W", "W", "W", "W", "W", "W", "W", "W", "W", "W", "W", "W", "W", "W", "W", "W", "W", "W", "W", "W", "W", "W", "W", "W", "W", "W", "W", "W", "W", "W", "W", "W", "W", "W", "W", "W", "W", "W", "W", "W", "W", "W", "W", "W", "Cl", "Cl", "Cl"], "positions": [[-0.477, 4.718, 2.0], [0.0, 7.414, 2.0], [1.43, 0.674, 2.0], [1.906, 3.37, 2.0], [2.383, 6.066, 2.0], [4.289, 2.022, 2.0], [4.766, 4.718, 2.0], [5.242, 7.414, 2.0], [6.672, 0.674, 2.0], [7.149, 3.37, 2.0], [-2.86, 6.066, 2.0], [-0.953, 2.022, 2.0], [0.953, 5.392, 4.235], [5.242, 0.0, 4.235], [2.86, 1.348, 4.235], [3.336, 4.044, 4.235], [3.813, 6.74, 4.235], [5.719, 2.696, 4.235], [6.196, 5.392, 4.235], [0.0, 0.0, 4.235], [8.102, 1.348, 4.235], [-1.906, 4.044, 4.235], [-1.43, 6.74, 4.235], [0.477, 2.696, 4.235], [2.384, 6.064, 6.468], [6.67, 0.677, 6.471], [4.29, 2.023, 6.471], [4.767, 4.718, 6.472], [5.24, 7.415, 6.465], [7.148, 3.369, 6.464], [-2.859, 6.067, 6.468], [1.432, 0.67, 6.466], [-0.951, 2.023, 6.465], [-0.477, 4.718, 6.464], [0.0, 7.412, 6.476], [1.91, 3.368, 6.472], [3.81, 6.739, 8.702], [8.099, 1.359, 8.7], [5.72, 2.698, 8.715], [6.206, 5.381, 8.687], [0.004, -0.011, 8.707], [-1.907, 4.056, 8.693], [-1.425, 6.743, 8.71], [2.846, 1.342, 8.709], [0.476, 2.678, 8.685], [0.96, 5.383, 8.708], [5.26, -0.003, 8.699], [3.333, 4.044, 8.71], [5.238, 7.444, 10.822], [-0.932, 2.012, 10.824], [7.123, 3.43, 10.886], [-2.866, 6.016, 10.88], [1.42, 0.751, 10.879], [-0.479, 4.638, 10.814], [0.012, 7.34, 10.869], [4.314, 2.002, 10.831], [1.955, 3.322, 10.894], [2.319, 6.127, 10.89], [6.709, 0.612, 10.872], [4.765, 4.768, 10.858], [3.004, 4.704, 12.799], [-1.734, 7.381, 12.774], [6.044, 2.046, 12.787]], "held_atoms": [0, 1, 2, 3, 4, 5, 6, 7, 8, 9, 10, 11, 12, 13, 14, 15, 16, 17, 18, 19, 20, 21, 22, 23], "kicked_atoms": [60], "direction_of_the_kick": [0, 0, 1], "moves_of_over_0.2_Å_by_the_end_of_the_trial_at_4.479_eV": {"Cl 60": [-0.11, 0.11, 3.16]}}, "run_times": ["r²SCAN relaxation in VASP (63 atoms): 1,300 s on 32 vCPUs (AMD EPYC).", "single point in VASP (r²SCAN), 7 runs (62 to 63 atoms): 238 to 974 s each on 32 vCPUs (AMD EPYC, Intel Xeon).", "single points of a free atom or molecule in VASP, in several spin states (r²SCAN) (1 atoms): 31 s on 16 vCPUs (AMD EPYC).", "a leg of a r²SCAN trajectory in VASP, 7 runs (63 atoms): 2,575 to 6,929 s each on 32 vCPUs (AMD EPYC, Intel Xeon).", "single points in VASP (r²SCAN, r²SCAN+rVV10, PBEsol, RPBE), 2 runs (62 to 63 atoms): 449 to 482 s each on 32 vCPUs (AMD EPYC, Intel Xeon).", "single points of a free atom or molecule in VASP, in several spin states (r²SCAN, r²SCAN+rVV10, PBEsol, RPBE) (1 atoms): 41 s on 16 vCPUs (AMD EPYC).", "r²SCAN single point in VASP, with Bader's charges by critic2 (63 atoms): 235 s on 32 vCPUs (AMD EPYC)."]}